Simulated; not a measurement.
{"film": "amorphous In–Zn oxide (In:Zn = 1:5)", "defect": "one added H", "method": "Plane-wave PAW DFT in VASP 6.6.1, with the potentials In_d, Ga_d_GW, Zn, O and H, at 450 eV, in a periodic amorphous cell of about 72 metal atoms, made self-consistent at the one k-point (¼, ¼, ¼). Each run begins with a rough one in PBEsol, which in a charged cell gives a BRMIX warning, as it starts from neutral atoms. Every run is a single point at a structure that r²SCAN relaxed in our DFT code, in a cell that a learned potential had quenched. A defect's structure is a minimum from a search about one site. It needn't be the lowest there, nor its charge the stable one. The cell has one defect for about 100 O, and a uniform background cancels any charge. Its O are matched to the perfect film's by the least movement, which also names any vacant site, and a distance from the defect is from the nearest of that site and its H. The O K edge is the absorption of X-rays by one O's 1s electron, in the dipole approximation, as the mean of three polarisations. The cell is made self-consistent, without spin, with a whole 1s electron or half of one taken from that O and from the cell, in the meta-GGA r²SCAN or LAK. With that density held, the empty levels are found at four special k-points. A line's energy is its level, plus the cost in total energy of the whole hole in the same functional, plus one constant for each method, which puts crystalline ZnO's highest peak at 537.6 eV, the median of seven published spectra, which span 1.1 eV. Lines are Gaussians, 1 eV wide at half height, and there are no vibrations or excitations of a second electron. Everything is for 528 to 548 eV. The edge is where the cross-section first reaches 0.25 Mb, the mean energy is weighted by it, and a peak is a maximum that stands out by 3% of the highest. An initial-state shift is the depth of r²SCAN's 1s level with no hole, less the mean in the perfect cell. For that, the levels of the half of the atoms that lie furthest from the defect are aligned with the perfect cell's. The O is the hydroxyl's, or at a vacancy the one within 4 Å whose level the vacancy changes most, up or down. It's compared with the O at the same site of the perfect film. A film's spectrum would be the mean over all its O. The initial-state shifts aren't corrected for the charged defect's periodic images or background. In, Ga and Zn count as bonded to O within 2.65, 2.35 and 2.5 Å, and to H within 2.45, 2.2 and 2.25, and H to O within 1.3.", "film's_making": "The film is modelled by 6 cubic, periodic and stoichiometric cells of 150 atoms, with no surface and no hydrogen of their own. A learned potential cooled each from a melt, at 30 K/ps from 1,900 to 700 K, at no pressure. Most compositions were cooled more slowly, but those like this one then tend to crystallise. 2 more of this film's cells were dropped for beginning to crystallise. r²SCAN relaxed the cells to zero pressure, though a cube keeps a shear stress of about 1 GPa, and aged them: it put a vacancy (neutral, and +2) or a proton at each O, or a hydride beside each metal atom, relaxed, undid that and relaxed again, and kept any form that was over 0.04 eV lower with no O–O or metal–metal bond. A wider search can still find lower ones. A sputtered or ALD film isn't made so, and its structure may differ.", "known_errors": "At three sites in r²SCAN with a whole hole, a 3×3×3 mesh in place of the four k-points changed the cross-section by 1% on average, and moved the edge and peaks by at most 0.1 eV, though a faint peak can come or go. No larger cell was tried, and no second code has repeated a spectrum.", "lab_check": "Six measured peaks of crystalline β-Ga₂O₃, In₂O₃ and Mg(OH)₂ were compared with our nearest ones. On the scale that we had fixed beforehand, from the highest peaks of ZnO and MgO, r²SCAN's with a whole hole were 1.0 eV off on average, or 30% of the peaks' spacing, which misses our bar of 15%. That matched different peaks of MgO, so after seeing the spectra we set the scale here on ZnO alone. On it the miss is 0.5 eV (15%) with a whole hole in either functional, which is no fresh test. Half a hole does as well on the oxides, but gives no separate first peak in the hydroxide. The heights weren't checked, and we found no measured spectrum of a film like these or of a defect.", "series": "O K edges: added H atoms in amorphous In–Zn oxide (In:Zn = 1:5)", "cell": {"name": "cell 5, site 147", "atoms_with_no_defect": "In12 Zn60 O78", "side_Å": 12.18, "film's_density_g/cm³": 5.92}, "charge": "+1", "hydrogen_is": "a hydroxyl", "atoms_within_4_Å_of_the_defect_or_described_below,_by_their_numbers_in_this_cell,_xyz_in_Å": "H 150: 0.00 0.00 0.00; O 147: -0.50 -0.84 -0.25; O 85: 0.87 1.30 0.22; Zn 70: -0.93 2.13 -0.34; Zn 57: -1.07 -0.40 -2.15; In 3: 1.24 -2.15 0.37; In 11: -1.86 -1.41 1.43; O 112: -1.11 1.54 -2.14; O 120: 0.12 -1.87 2.16; Zn 38: 0.46 2.08 1.96; In 0: 2.57 0.95 -0.95; O 123: 2.65 -1.27 -0.87; O 146: -1.49 2.42 1.55; O 86: 0.40 -1.19 -3.14; O 105: -3.35 -0.07 0.92; Zn 65: 0.07 -0.56 3.61; O 82: 1.04 1.11 3.44; O 141: 0.61 -3.58 -1.06; O 77: -3.04 -0.64 -2.16; Zn 26: 2.77 0.79 2.47; O 115: 1.84 2.81 -2.02; O 143: -1.90 -0.22 3.43; O 91: -2.42 -3.10 0.16; O 80: 3.81 0.77 0.76", "O": "atom 147", "is": "a hydroxyl's O", "neighbours_(and_how_many_O_each_metal_has)": "Zn at 2.03 Å (4 O), In at 2.24 Å (6 O), In at 2.26 Å (5 O); H at 1.011 Å", "from_the_defect_Å": 1.01, "in_the_perfect_film": "Zn at 2.00 Å (4 O), Zn at 2.11 Å (4 O), In at 2.15 Å (6 O), In at 2.21 Å (5 O)", "moved_from_there_Å": 0.21, "initial-state_shift_in_r²SCAN_eV": 0.6, "of_which_the_change_from_the_perfect_film_eV": 0.79, "absorption_in_the_perfect_film": {"cross-section_in_Mb_at_every_0.5_eV_from_528_eV": {"r²SCAN, whole hole": "0.00 0.00 0.00 0.00 0.01 0.04 0.12 0.27 0.51 0.68 0.74 0.77 0.72 0.65 0.65 0.68 0.64 0.65 0.81 1.02 1.08 1.03 0.88 0.72 0.57 0.46 0.37 0.36 0.38 0.37 0.35 0.34 0.32 0.30 0.27 0.24 0.24 0.25 0.27 0.29 0.30", "r²SCAN, half a hole": "0.00 0.00 0.00 0.01 0.04 0.10 0.21 0.37 0.55 0.68 0.76 0.76 0.70 0.71 0.75 0.70 0.67 0.74 0.89 1.03 1.21 1.32 1.25 1.04 0.79 0.58 0.51 0.52 0.49 0.45 0.43 0.42 0.39 0.35 0.30 0.29 0.29 0.30 0.32 0.33 0.34", "LAK, whole hole": "0.00 0.00 0.00 0.00 0.01 0.05 0.13 0.29 0.52 0.67 0.72 0.76 0.71 0.65 0.64 0.66 0.62 0.62 0.78 0.99 1.06 0.99 0.84 0.68 0.55 0.45 0.36 0.34 0.37 0.36 0.35 0.34 0.32 0.30 0.26 0.24 0.24 0.25 0.26 0.29 0.30"}, "peaks_in_eV_(and_Mb)": {"r²SCAN, whole hole": "533.5 (0.77), 535.5 (0.68), 538.0 (1.08)", "r²SCAN, half a hole": "533.2 (0.77), 535.0 (0.75), 538.5 (1.32)", "LAK, whole hole": "533.5 (0.76), 537.9 (1.06)"}, "edge_eV": {"r²SCAN, whole hole": 531.45, "r²SCAN, half a hole": 531.14, "LAK, whole hole": 531.41}, "mean_energy_eV": {"r²SCAN, whole hole": 538.16, "r²SCAN, half a hole": 538.35, "LAK, whole hole": 538.14}}, "absorption_with_the_defect": {"cross-section_in_Mb_at_every_0.5_eV_from_528_eV": {"r²SCAN, whole hole": "0.00 0.00 0.00 0.00 0.00 0.00 0.00 0.01 0.04 0.11 0.25 0.44 0.58 0.65 0.65 0.59 0.57 0.61 0.64 0.67 0.79 1.10 1.45 1.72 1.62 1.17 0.80 0.64 0.51 0.41 0.38 0.37 0.34 0.34 0.36 0.35 0.32 0.30 0.30 0.31 0.29", "r²SCAN, half a hole": "0.00 0.00 0.00 0.00 0.00 0.00 0.01 0.03 0.09 0.18 0.30 0.44 0.56 0.62 0.58 0.53 0.56 0.56 0.52 0.54 0.66 0.84 1.05 1.33 1.54 1.55 1.44 1.25 0.97 0.81 0.71 0.58 0.48 0.46 0.46 0.43 0.39 0.38 0.38 0.36 0.37", "LAK, whole hole": "0.00 0.00 0.00 0.00 0.00 0.00 0.00 0.01 0.03 0.09 0.22 0.41 0.56 0.63 0.66 0.61 0.58 0.61 0.64 0.66 0.75 1.03 1.42 1.71 1.62 1.17 0.79 0.63 0.52 0.41 0.37 0.37 0.35 0.34 0.35 0.36 0.33 0.30 0.30 0.30 0.28"}, "peaks_in_eV_(and_Mb)": {"r²SCAN, whole hole": "534.7 (0.66), 539.6 (1.74)", "r²SCAN, half a hole": "534.5 (0.63), 540.2 (1.57)", "LAK, whole hole": "534.9 (0.66), 539.6 (1.74)"}, "edge_eV": {"r²SCAN, whole hole": 533.0, "r²SCAN, half a hole": 532.8, "LAK, whole hole": 533.09}, "mean_energy_eV": {"r²SCAN, whole hole": 539.52, "r²SCAN, half a hole": 540.08, "LAK, whole hole": 539.56}}, "change_from_the_perfect_film_eV": {"edge": {"r²SCAN, whole hole": 1.55, "r²SCAN, half a hole": 1.66, "LAK, whole hole": 1.67}, "mean energy": {"r²SCAN, whole hole": 1.35, "r²SCAN, half a hole": 1.73, "LAK, whole hole": 1.42}}, "run_times": ["r²SCAN ground state, with core levels and field gradients, in VASP, 2 runs (150 to 151 atoms): 337 to 380 s each on 16 vCPUs (Intel Xeon).", "r²SCAN single point with a core hole, and its absorption at that density, in VASP, 2 runs (150 to 151 atoms): 1,567 to 1,587 s each on 16 vCPUs (AMD EPYC).", "r²SCAN single point with half a core hole, and its absorption at that density, in VASP, 2 runs (150 to 151 atoms): 1,236 to 1,260 s each on 16 vCPUs (AMD EPYC).", "LAK single point with a core hole, and its absorption at that density, in VASP, 2 runs (150 to 151 atoms): 1,212 to 1,785 s each on 16 vCPUs (AMD EPYC).", "LAK ground state, with core levels and field gradients, in VASP, 2 runs (150 to 151 atoms): 424 to 688 s each on 16 vCPUs (AMD EPYC, Intel Xeon)."]}